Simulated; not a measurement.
{"formula": "Ag2SbS3", "space_group": "Immm", "property": "plasma frequency and Fermi velocity", "method": {"name": "r²SCAN", "program": "The DFT code and BoltzTraP2 26.3.1", "known_error": "In our tests on 28 metals, its plasma frequencies missed the measured ones by 13% in the median and were mostly too high, most of all in the magnets Fe and FeSn, at 1.7 and 2.6 times the measured."}, "notes": ["BoltzTraP2 interpolated the bands from 308 irreducible k-points. The sums over the Fermi surface are at 300 K, without spin–orbit coupling. The plasma frequency is Drude's, unscreened. All electrons are taken to have one mean free path λ, which isn't calculated. Correlations that make electrons heavier are left out."], "structure": {"cell": {"a": 3.863, "b": 5.294, "c": 11.687}, "sites": [["Ag", "4i", 0, 0, 0.3343], ["Sb", "2a", 0, 0, 0], ["S", "2d", 0.5, 0, 0.5], ["S", "4j", 0.5, 0, 0.1626]], "relaxed_in": "r²SCAN", "starting_structure": "a calculated one from the Alexandria database"}, "values": {"plasma_frequency_eV": 3.61, "rms_fermi_velocity_1e5_m_per_s": 5.02, "resistivity_times_mean_free_path_1e-16_ohm_m2": 20.2, "lowest_plasma_frequency_eV": 2.41, "highest_plasma_frequency_eV": 4.95, "resistivity_times_mean_free_path_along_best_axis_1e-16_ohm_m2": 11.6, "resistivity_times_mean_free_path_along_worst_axis_1e-16_ohm_m2": 38.3}, "ground_state": {"method": "r²SCAN", "program": "dft", "energy_above_hull_meV_per_atom": 46, "magnetic_order": "none"}, "notes_on_the_results": {"notes": ["The plasma frequency is 4.95 eV along b, 2.96 along a and 2.41 along c, with a root mean square of 3.61. On their own k-mesh, these sums have 0.39 states per eV and atom at the Fermi level.", "The resistivity times λ is 11.6 × 10⁻¹⁶ Ω m² along b, 27.8 along a and 38.3 along c, with a harmonic mean of 20.2."]}, "run_times": {"this_property": ["r²SCAN single point with band energies (6 atoms, 432 k-points, bands at 110 k-points): 17 s on 4 vCPUs (Intel Xeon).", "r²SCAN single point with band energies, 2 runs (6 atoms, 432 k-points): 5 s (bands at 320 k-points) and 12 s (bands at 308 k-points) on 16 vCPUs.", "BoltzTraP2, band interpolation and Boltzmann transport, 2 runs (6 atoms, 3 bands): 4 s (110 irreducible k-points) and 5 s (308 irreducible k-points) on 4 vCPUs (AMD EPYC).", "Together these used 6.3 vCPU-minutes."]}}